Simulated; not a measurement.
{"formula": "Li4RhNbO6", "space_group": "C2", "property": "band gap", "method": {"name": "HSE06, without phonons or spin–orbit coupling, but for the values that name the coupling", "program": "dft", "known_error": "In our tests on 13 compounds of Ru, Rh or Os without moments, to which it gave under 2.3 eV, HSE06's gap was always wider than the measured one, by 0.35 eV on average."}, "notes": ["If this gap lies between the filled and the empty d levels of Rh, excitations within that shell can absorb light far below it.", "HSE06's band edges were sought on its k-mesh, at points where the ground state's bands lie at or near their edges, and where its own levels pointed to a narrower gap. So a place that symmetry doesn't fix is usually taken from those bands, and is only rough.", "Coordinates of k are in the reciprocal axes of the conventional cell."], "structure": {"cell": {"a": 5.071, "b": 8.793, "c": 5.157, "beta": 108.88}, "sites": [["Li", "2a", 0, 0, 0], ["Li", "2a", 0, 0.3152, 0], ["Li", "2a", 0, 0.6741, 0], ["Li", "2b", 0, 0.1616, 0.5], ["Rh", "2b", 0, 0.8291, 0.5], ["Nb", "2b", 0, 0.4955, 0.5], ["O", "4c", 0.2371, 0.6579, 0.739], ["O", "4c", 0.2429, 0.336, 0.7383], ["O", "4c", 0.2447, 0.4938, 0.2642]], "relaxed_in": "r²SCAN", "starting_structure": "a calculated one from the Open Quantum Materials Database"}, "values": {"band_gap_eV": 3.86, "gap_type": "indirect", "valence_top_at": "zone-boundary point k = (0, 1, 0)", "conduction_bottom_at": "near k = (0.19, 0.64, −0.41)", "least_direct_gap_eV": 4.04, "least_direct_gap_at": "near k = (0.13, 0.64, 0.45)", "band_gap_with_spin_orbit_eV": 3.84}, "ground_state": {"method": "r²SCAN", "program": "dft", "energy_above_hull_meV_per_atom": 14, "band_gap_eV": 2.42, "magnetic_order": "none"}, "notes_on_the_results": {"notes": ["The gap with spin–orbit coupling is HSE06's, less the 0.02 eV that the coupling takes from the gap in r²SCAN on this structure."]}, "run_times": {"this_property": ["HSE06 single point with band energies (12 atoms, 100 k-points, bands at 10 k-points): 17 s on 16 vCPUs (Intel Xeon).", "r²SCAN+SOC single point with band energies (12 atoms, 100 k-points, with a search for the band edges over many further k-points): 17 s on 16 vCPUs (AMD EPYC).", "Together these used 9.1 vCPU-minutes.", "Of these, the runs added for a study of the band edges with spin–orbit coupling (methods run: r²SCAN+SOC) used 4.5 vCPU-minutes.", "A calculation may also rest on runs that weren't added for it."]}}